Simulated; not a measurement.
{"formula": "SrMg4Au", "space_group": "Pmma", "property": "surface energy and work function", "of": {"face": "(1 0 0)", "terminations": ["half a plane of Mg, with Mg at 0.59 Å and Mg at 1.17 Å beneath it as cut", "half a plane of Mg, with SrMgAu at 1.63 Å beneath it as cut"]}, "method": {"name": "r²SCAN on a slab", "program": "dft", "known_error": "In our r²SCAN tests, work functions were 0.2 eV too low on average and up to 0.7 (37 faces of 16 crystals), and five elements' mean surface energies within 21% of measurement; compounds' are untested."}, "notes": ["The surface stress is rough: in our test on one face of a metal, it went from 0.8 to 1.9 N/m with the mesh and the thickness.", "The cut leaves half of one plane on each side, and a face that ends in a whole plane can have very different values.", "The slab's two sides differ, so its energy and stress are their means, and any pair of numbers is in the order of the terminations.", "The slab is bare and stoichiometric. A learned potential (PET-OMat) chose its cut and starting positions, from which r²SCAN relaxed it, with its middle held. A reconstruction may have been missed, and no other thickness was tried.", "The values leave out spin–orbit coupling."], "values": {"mean_surface_energy_J_per_m2": 0.83, "work_function_eV": [3.42, 3.18], "mean_tensile_surface_stress_averaged_over_directions_N_per_m": 0.3, "outer_atoms_move_out_from_slab_middle_A": [{"Mg": -0.25}, {"Mg": -0.14}]}, "structure": {"cell": {"a": 8.865, "b": 4.379, "c": 7.896}, "sites": [["Sr", "2e", 0.25, 0, 0.4027], ["Mg", "2a", 0, 0, 0], ["Mg", "2f", 0.25, 0.5, 0.0429], ["Mg", "4j", 0.0662, 0.5, 0.7087], ["Au", "2e", 0.25, 0, 0.8066]], "relaxed_in": "r²SCAN", "starting_structure": "a calculated one from the Alexandria database", "slab": {"atoms": 48, "thickness_A": 17.7, "surface_cell": {"a": 4.38, "b": 15.79, "gamma": 90.0}}}, "ground_state": {"method": "r²SCAN", "program": "dft", "energy_above_hull_meV_per_atom": 11, "magnetic_order": "none"}, "notes_on_the_results": {"notes": ["The cut breaks 17.4 Mg–Mg (3.10 to 3.50 Å), 14.5 Sr–Mg (3.65 to 3.88 Å) and 5.8 Mg–Au (2.69 to 2.84 Å) bonds per nm², for the two new faces together.", "Another cut of this face gives 0.84 J/m², as the mean of its two sides.", "Another cut of this face gives 0.83 J/m²."]}, "run_times": {"this_property": ["The learned potential PET-OMat, first guess at the structure, which DFT may not use (12 atoms): 12 s on 4 vCPUs (AMD EPYC).", "The learned potential PET-OMat, screening and relaxations of candidate slabs, 3 runs (at most 112 atoms): from 52 s (1 face) to 4.6 min (13 faces) on 16 vCPUs (AMD EPYC), summing to 6.4 min.", "r²SCAN relaxation in a fixed cell, 6 runs (cell with vacuum, 4 steps): from 35 s (24 atoms, 45 k-points) to 93 s (48 atoms, 18 k-points) on 16 vCPUs, summing to 6.5 min.", "r²SCAN single point, 11 runs: from 13 s (12 atoms, 728 k-points) to 3.5 min (48 atoms, 52 k-points, cell with vacuum) on 16 vCPUs, summing to 10 min.", "Together these used 6.2 vCPU-hours.", "These runs were for 6 cuts of its faces together."]}}